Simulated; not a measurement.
{"formula": "Be2SiO4", "space_group": "R-3", "property": "the electronic and static permittivities, Born charges and optical vibrations at Γ", "method": {"name": "the dielectric response, starting from the crystal as relaxed in r²SCAN+rVV10", "program": "our DFT code", "run_in": "r²SCAN+rVV10", "as_run": ["Our DFT code calculated the response to a field by perturbation theory in r²SCAN, and the vibrations at Γ from displacements in r²SCAN+rVV10, for the relaxed crystal."], "by_quantity": ["birefringence: r²SCAN, of the electrons alone, at long wavelengths; in size", "electronic permittivity: r²SCAN", "refractive index: r²SCAN, of the electrons alone, at long wavelengths"], "in_general": "Perturbation theory gives the electronic permittivity and, except in most magnets, the Born charges. Where it can't take the ground state's functional, another stands in. Harmonic vibrations give the ions' part. Against measurements, r²SCAN's electronic permittivity was typically 5% off (HSE06's 2%), at worst 31% high or 66% low, and the top frequency 3%. Across 120 crystals, r²SCAN's static permittivity was typically 4% off below 20, and 21% above. Our DFT code gives the electrons' response and force constants. A repeat uses VASP. Our own scripts take slopes where runs give only forces or Berry phases, impose symmetry and sum rules, find the modes, and apply Gonze and Lee's formulas."}, "notes": ["Our DFT code calculated the response to a field by perturbation theory in r²SCAN, and the vibrations at Γ from displacements in r²SCAN+rVV10, for the relaxed crystal."], "values": {"electronic_permittivity": "2.74 (in r²SCAN)", "static_permittivity": 5.9, "refractive_index": "1.656 (in r²SCAN)", "birefringence": "0.014 (in r²SCAN)", "lowest_optical_vibration_at_Γ_in_cm⁻¹": 160, "highest_vibration_at_Γ_without_the_longitudinal_shift_in_cm⁻¹": 1035, "highest_vibration_at_Γ_with_the_longitudinal_shift_in_cm⁻¹": 1127}, "structure": {"cell": {"a": 12.444, "c": 8.229}, "sites": [["Be", "18f", 0.0157, 0.2101, 0.4156], ["Be", "18f", 0.0176, 0.2118, 0.0844], ["Si", "18f", 0.0161, 0.2116, 0.7499], ["O", "18f", 0.0002, 0.6672, 0.5834], ["O", "18f", 0.0869, 0.209, 0.5845], ["O", "18f", 0.0881, 0.2095, 0.2498], ["O", "18f", 0.088, 0.21, 0.9154]], "relaxed_in": "r²SCAN+rVV10", "starting_structure": "a measured one from the Crystallography Open Database"}, "notes_on_the_results": {"notes": ["Electronic permittivity ε∞, with the ions held: 2.73 in the plane of a and b and 2.77 along c, with a mean of 2.74. Well below the gap and above the vibrations, the mean gives a refractive index of 1.656, and the birefringence is 0.014, with the higher index for a field along c.", "Born charges in e, as means over directions, with their range over an element's sites: Be +1.92 to +1.93, Si +3.21, O −1.77 to −1.76.", "Static permittivity, with the ions free and the cell held: 5.86 in the plane of a and b and 5.99 along c, with a mean of 5.91. Of the 3.16 that the ions add to the mean, 0.65 comes from the vibration at 702 cm⁻¹ (kinetic energy 53% Be and 45% O), 0.37 from that at 738 cm⁻¹ (64% Be and 35% O) and 0.34 from that at 419 cm⁻¹ (79% O and 11% Si). The lowest vibration that adds 0.1 or more is at 347 cm⁻¹ (94% O), and adds 0.16. The polar vibrations' mean frequency, weighted by what each adds and taken over inverse squares, is 615 cm⁻¹.", "Optical vibrations at Γ, without the longitudinal shift, run from 160 to 1035 cm⁻¹, and number 123. The lowest one's kinetic energy is 72% O and 19% Si, and the highest one's 59% O, 29% Si and 12% Be. With the field that a long polar wave brings, the highest frequency in any direction is 1127 cm⁻¹, and that vibration's kinetic energy is 51% O, 25% Si and 24% Be."]}, "run_times": {"this_calculation": ["Our DFT code, r²SCAN+rVV10 finite-difference Γ-point phonons with their ground state (42 atoms, 3×3×3 k-mesh): 4.3 min on 16 vCPUs (Intel Xeon).", "Our DFT code, r²SCAN DFPT permittivity and Born charges with their ground state (42 atoms, 3×3×3 k-mesh, further k-points of its own for the field's response): 12 s on 16 vCPUs (AMD EPYC).", "Together these used 73 vCPU-minutes."]}}